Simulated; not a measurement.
{"series": "A molecule breaks one of a surface atom's bonds (the etchant: HCl; the proton's relay: none; the surface: Si₀.₅Ge₀.₅(100), with OH on each dimer's Si and H on its Ge, on alternate sides of the row; the site: 2; the atom's end groups: (OH); the atom's bonds to the solid: 3; the kind of bond: one to the solid)", "what_changes": "the bond", "about": "These values are gathered from the members' own records, and the series may have further members that aren't given here. A pair of members is compared in the methods that have both. The methods disagree on it if two put it in opposite orders, each by more than any stated margin, and it's otherwise too close to tell if one is within that margin. Signs are counted likewise. A percentage is null where the mean size is within the margin. Agreement between methods doesn't show that they're right.", "quantities": [{"quantity": "the adsorption energy, in eV", "methods_and_checks": [{"for": ["to *Ge (a back bond)", "to *GeH (a dimer bond)"], "about": "Plane-wave PAW DFT on slabs in VASP 6.6.1, with no zero-point terms. A learned potential proposed the structures, r²SCAN+rVV10 converged them, and any other method is a single point on those. Where 17 saddles from the same search were set against experiments, mostly for small molecules on silicon and metals, r²SCAN+rVV10's energy from the gas was off by 0.38 eV on average (70% of their mean size), and too low in 16. Against seven measured activation energies of eliminations from silanes, halodisilanes and germanes in the gas, r²SCAN+rVV10 with zero-point terms was off by 0.18 eV on average (8%), and missed our mark on the changes between like reactions (0.28 eV off, or about 100% of their mean size). On those molecules ωB97M-V (7%) and CCSD(T) (5%) met our marks. The highest step of one atom's removal didn't predict the measured activation energies of eight whole etches of Si and SiO₂, and missed our mark. Three of those, all by halogens or their atoms, had a stage for which no path to a stable product was found, and the other five were off by 0.8 eV on average (about 80%). These checks, and any counts of repeated searches, are from calculations in our DFT code, another code. The quickest 26 of 28 steps that were searched afresh in both codes had the same sort of outcome, though in one a search found only a part of the path. Their r²SCAN+rVV10 barriers and other energies differed by a mean 0.018 eV (under 2%), and by at most 0.05 eV but for two reaction energies (0.13 and 0.28 eV), whose searches probably found different products. The other 2 weren't compared. RPBE has no dispersion term, so can put a state that dispersion binds, as it does a large adsorbed molecule, far too high. The methods' agreement is therefore also counted without it."}, {"for": ["to *Si (a back bond)"], "about": "Plane-wave PAW DFT on slabs in VASP 6.6.1, with no zero-point terms. A learned potential proposed the structures, r²SCAN+rVV10 converged them, and any other method is a single point on those. Where 17 saddles from the same search were set against experiments, mostly for small molecules on silicon and metals, r²SCAN+rVV10's energy from the gas was off by 0.38 eV on average (70% of their mean size), and too low in 16. Against seven measured activation energies of eliminations from silanes, halodisilanes and germanes in the gas, r²SCAN+rVV10 with zero-point terms was off by 0.18 eV on average (8%), and missed our mark on the changes between like reactions (0.28 eV off, or about 100% of their mean size). On those molecules ωB97M-V (7%) and CCSD(T) (5%) met our marks. The highest step of one atom's removal didn't predict the measured activation energies of eight whole etches of Si and SiO₂, and missed our mark. Three of those, all by halogens or their atoms, had a stage for which no path to a stable product was found, and the other five were off by 0.8 eV on average (about 80%). These checks, and any counts of repeated searches, are from calculations in our DFT code, another code. The quickest 26 of 28 steps that were searched afresh in both codes had the same sort of outcome, though in one a search found only a part of the path. Their r²SCAN+rVV10 barriers and other energies differed by a mean 0.018 eV (under 2%), and by at most 0.05 eV but for two reaction energies (0.13 and 0.28 eV), whose searches probably found different products. The other 2 weren't compared. RPBE has no dispersion term, so can put a state that dispersion binds, as it does a large adsorbed molecule, far too high. The methods' agreement is therefore also counted without it. A value “on a cluster” is a hybrid's on the slab, corrected to the named method on a cluster that is cut from it, and so isn't independent of that hybrid's."}], "members": [{"member": "to *Ge (a back bond)", "note": "Its own record lists a doubt.", "r²SCAN+rVV10": -0.5, "HSE06-D3(BJ)": -0.51, "rev-vdW-DF2": -0.49, "RPBE": -0.15}, {"member": "to *GeH (a dimer bond)", "note": "Its own record lists a doubt.", "r²SCAN+rVV10": -0.47, "HSE06-D3(BJ)": -0.49, "rev-vdW-DF2": -0.47, "RPBE": -0.14}, {"member": "to *Si (a back bond)", "note": "Its own record lists a doubt.", "r²SCAN+rVV10": -0.49, "HSE06-D3(BJ)": -0.5, "rev-vdW-DF2": -0.48, "RPBE": -0.15, "ωB97M-V on a cluster": -0.47}], "agreement": {"margin": 0.03, "all methods but RPBE and ωB97M-V on a cluster": {"on_each_member's_sign": {"agree": 3, "disagree": 0}, "on_each_pair's_order": {"agree": 0, "disagree": 0, "too_close_to_tell": 3}}, "all methods": {"on_each_member's_sign": {"agree": 3, "disagree": 0}, "on_each_pair's_order": {"agree": 0, "disagree": 0, "too_close_to_tell": 3}}, "HSE06-D3(BJ) against r²SCAN+rVV10": {"on_each_member's_sign": {"agree": 3, "disagree": 0}, "on_each_pair's_order": {"agree": 0, "disagree": 0, "too_close_to_tell": 3}, "mean_difference": -0.0133, "mean_absolute_difference_as_percent_of_the_mean_size": 2.7, "mean_absolute_difference_in_changes_between_members_as_percent_of_their_mean_size": null}, "rev-vdW-DF2 against r²SCAN+rVV10": {"on_each_member's_sign": {"agree": 3, "disagree": 0}, "on_each_pair's_order": {"agree": 0, "disagree": 0, "too_close_to_tell": 3}, "mean_difference": 0.00667, "mean_absolute_difference_as_percent_of_the_mean_size": 1.4, "mean_absolute_difference_in_changes_between_members_as_percent_of_their_mean_size": null}, "RPBE against r²SCAN+rVV10": {"on_each_member's_sign": {"agree": 3, "disagree": 0}, "on_each_pair's_order": {"agree": 0, "disagree": 0, "too_close_to_tell": 3}, "mean_difference": 0.34, "mean_absolute_difference_as_percent_of_the_mean_size": 69.9, "mean_absolute_difference_in_changes_between_members_as_percent_of_their_mean_size": null}}}, {"quantity": "the reaction energy, in eV", "methods_and_checks": [{"for": ["to *Ge (a back bond)", "to *GeH (a dimer bond)"], "about": "Plane-wave PAW DFT on slabs in VASP 6.6.1, with no zero-point terms. A learned potential proposed the structures, r²SCAN+rVV10 converged them, and any other method is a single point on those. Where 17 saddles from the same search were set against experiments, mostly for small molecules on silicon and metals, r²SCAN+rVV10's energy from the gas was off by 0.38 eV on average (70% of their mean size), and too low in 16. Against seven measured activation energies of eliminations from silanes, halodisilanes and germanes in the gas, r²SCAN+rVV10 with zero-point terms was off by 0.18 eV on average (8%), and missed our mark on the changes between like reactions (0.28 eV off, or about 100% of their mean size). On those molecules ωB97M-V (7%) and CCSD(T) (5%) met our marks. The highest step of one atom's removal didn't predict the measured activation energies of eight whole etches of Si and SiO₂, and missed our mark. Three of those, all by halogens or their atoms, had a stage for which no path to a stable product was found, and the other five were off by 0.8 eV on average (about 80%). These checks, and any counts of repeated searches, are from calculations in our DFT code, another code. The quickest 26 of 28 steps that were searched afresh in both codes had the same sort of outcome, though in one a search found only a part of the path. Their r²SCAN+rVV10 barriers and other energies differed by a mean 0.018 eV (under 2%), and by at most 0.05 eV but for two reaction energies (0.13 and 0.28 eV), whose searches probably found different products. The other 2 weren't compared. RPBE has no dispersion term, so can put a state that dispersion binds, as it does a large adsorbed molecule, far too high. The methods' agreement is therefore also counted without it."}, {"for": ["to *Si (a back bond)"], "about": "Plane-wave PAW DFT on slabs in VASP 6.6.1, with no zero-point terms. A learned potential proposed the structures, r²SCAN+rVV10 converged them, and any other method is a single point on those. Where 17 saddles from the same search were set against experiments, mostly for small molecules on silicon and metals, r²SCAN+rVV10's energy from the gas was off by 0.38 eV on average (70% of their mean size), and too low in 16. Against seven measured activation energies of eliminations from silanes, halodisilanes and germanes in the gas, r²SCAN+rVV10 with zero-point terms was off by 0.18 eV on average (8%), and missed our mark on the changes between like reactions (0.28 eV off, or about 100% of their mean size). On those molecules ωB97M-V (7%) and CCSD(T) (5%) met our marks. The highest step of one atom's removal didn't predict the measured activation energies of eight whole etches of Si and SiO₂, and missed our mark. Three of those, all by halogens or their atoms, had a stage for which no path to a stable product was found, and the other five were off by 0.8 eV on average (about 80%). These checks, and any counts of repeated searches, are from calculations in our DFT code, another code. The quickest 26 of 28 steps that were searched afresh in both codes had the same sort of outcome, though in one a search found only a part of the path. Their r²SCAN+rVV10 barriers and other energies differed by a mean 0.018 eV (under 2%), and by at most 0.05 eV but for two reaction energies (0.13 and 0.28 eV), whose searches probably found different products. The other 2 weren't compared. RPBE has no dispersion term, so can put a state that dispersion binds, as it does a large adsorbed molecule, far too high. The methods' agreement is therefore also counted without it. A value “on a cluster” is a hybrid's on the slab, corrected to the named method on a cluster that is cut from it, and so isn't independent of that hybrid's."}], "members": [{"member": "to *Ge (a back bond)", "note": "Its own record lists a doubt.", "r²SCAN+rVV10": -0.4, "HSE06-D3(BJ)": -0.32, "rev-vdW-DF2": -0.33, "RPBE": 0.22}, {"member": "to *GeH (a dimer bond)", "note": "Its own record lists a doubt.", "r²SCAN+rVV10": -1.11, "HSE06-D3(BJ)": -1.07, "rev-vdW-DF2": -1.01, "RPBE": -0.37}, {"member": "to *Si (a back bond)", "note": "Its own record lists a doubt.", "r²SCAN+rVV10": -0.68, "HSE06-D3(BJ)": -0.59, "rev-vdW-DF2": -0.63, "RPBE": -0.1, "ωB97M-V on a cluster": -0.73}], "agreement": {"margin": 0.03, "all methods but RPBE and ωB97M-V on a cluster": {"on_each_member's_sign": {"agree": 3, "disagree": 0}, "on_each_pair's_order": {"agree": 3, "disagree": 0}}, "all methods": {"on_each_member's_sign": {"agree": 2, "disagree": 1}, "on_each_pair's_order": {"agree": 3, "disagree": 0}}, "HSE06-D3(BJ) against r²SCAN+rVV10": {"on_each_member's_sign": {"agree": 3, "disagree": 0}, "on_each_pair's_order": {"agree": 3, "disagree": 0}, "mean_difference": 0.07, "mean_absolute_difference_as_percent_of_the_mean_size": 9.6, "mean_absolute_difference_in_changes_between_members_as_percent_of_their_mean_size": 7.0}, "rev-vdW-DF2 against r²SCAN+rVV10": {"on_each_member's_sign": {"agree": 3, "disagree": 0}, "on_each_pair's_order": {"agree": 3, "disagree": 0}, "mean_difference": 0.0733, "mean_absolute_difference_as_percent_of_the_mean_size": 10.0, "mean_absolute_difference_in_changes_between_members_as_percent_of_their_mean_size": 7.0}, "RPBE against r²SCAN+rVV10": {"on_each_member's_sign": {"agree": 2, "disagree": 1}, "on_each_pair's_order": {"agree": 3, "disagree": 0}, "mean_difference": 0.647, "mean_absolute_difference_as_percent_of_the_mean_size": 88.6, "mean_absolute_difference_in_changes_between_members_as_percent_of_their_mean_size": 22.5}}}]}